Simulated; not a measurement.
{"formula": "RaFeTeO6", "space_group": "P312", "property": "band gap", "method": {"name": "HSE06, without phonons or spin–orbit coupling, but for the values that name the coupling", "program": "dft", "known_error": "In our tests on 44 magnetic insulators of 3d metals, HSE06 missed the measured gap, mostly an edge of absorption, by 0.7 eV on average, and was usually too wide."}, "notes": ["The least direct gap is taken within one spin.", "HSE06 can hold up moments and open a false gap in a compound that is really a metal, as many with one d electron or a mixed valence are.", "That is with the moments along c, and is only an estimate, since a magnet's band edges may be other states in the two methods.", "The remaining notes are on the crystal's structure and ground state.", "Nearly all the compounds of Ra from which the hull is built are copies of like elements' compounds, so a missing competing phase is likelier than usual.", "r²SCAN+U can choose the wrong magnetic order, or give one to a crystal that really has none."], "caution": "The crystal's structure or ground state is in some doubt; see the notes after the results.", "values": {"band_gap_eV": 1.45, "gap_type": "indirect", "valence_top_at": "Γ", "conduction_bottom_at": "L", "least_direct_gap_eV": 1.52, "least_direct_gap_at": "L", "band_gap_with_spin_orbit_eV": 1.45, "sizes_of_the_largest_moments_within_atomic_spheres_μB": {"Fe": 3.39, "O": 0.11}}, "structure": {"cell": {"a": 5.2, "c": 5.965}, "sites": [["Ra", "1a", 0, 0, 0], ["Fe", "1d", "1/3", "2/3", 0.5], ["Te", "1f", "2/3", "1/3", 0.5], ["O", "6l", -0.0038, 0.3892, 0.6843]], "relaxed_in": "r²SCAN+U (U = 2.5 eV on Fe)", "starting_structure": "a guess, made by putting other elements into another crystal's structure, with its cell estimated from like compounds, by learned potentials and a fit to DFT's volumes"}, "ground_state": {"method": "r²SCAN+U", "program": "dft", "energy_above_hull_meV_per_atom": 12, "band_gap_eV": 0.36, "band_gap_with_spin_orbit_eV": 0.36, "magnetic_order": "ferromagnetic", "kind_of_order_is_decided_in_this_method": false}, "notes_on_the_results": {"notes": ["Both edges belong to the majority spin.", "Spin–orbit coupling doesn't change the gap in r²SCAN+U on this structure, and so is taken not to change HSE06's.", "The coupling changes the ground state's gap by at most a third, and on average narrows its direct gaps by under a third of the least one, so the bands are taken not to be inverted by it.", "The remaining notes are on the crystal's structure and ground state.", "The magnetic order is undecided, since the lowest states are too close to rank with confidence.", "A distortion to a lower symmetry strains the crystal by up to 2.5% and shifts atoms by up to 0.09 Å, which is averaged out in the structure that is given."]}, "run_times": {"this_property": ["HSE06 single point with band energies (9 atoms, 48 k-points, bands at 3 k-points, spin-polarised): 27 s on 16 vCPUs (Intel Xeon)."]}}